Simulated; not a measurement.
{"formula": "MgZnSe2", "space_group": "Pmn2_1", "property": "piezoelectric response", "method": {"name": "r²SCAN+rVV10, from the Berry phases and stresses of strained cells, the Born charges and the vibrations at Γ, at 0 K, with the response to a field in r²SCAN", "program": "dft", "known_error": "In our tests of r²SCAN on three crystals like wurtzite, d₃₃ was 2 to 20% from the measured one, and a soft crystal's coefficients, or those whose electrons' and atoms' parts largely cancel, can be much further off."}, "notes": ["The coefficients are the independent ones of one domain, in Voigt's notation, with x along a and y in the plane of a and b. e is for a held strain, and d for a free crystal.", "The remaining notes are on the crystal's structure and ground state.", "The gap in r²SCAN+rVV10 is typically 20 to 30% too narrow, by our tests."], "structure": {"cell": {"a": 4.079, "b": 7.131, "c": 6.657}, "sites": [["Mg", "2a", 0, 0.0864, 0], ["Zn", "2a", 0, 0.4209, 0.499], ["Se", "2a", 0, 0.0958, 0.6168], ["Se", "2a", 0, 0.4262, 0.129]], "relaxed_in": "r²SCAN+rVV10", "starting_structure": "a calculated one from the Alexandria database"}, "values": {"largest_longitudinal_e_C_per_m2": 0.3, "largest_longitudinal_d_pC_per_N": 5.1, "largest_shear_d_pC_per_N": 7.7, "size_of_hydrostatic_d_pC_per_N": 0.1, "largest_longitudinal_g_mV_m_per_N": 67.7, "largest_thickness_coupling_k2_percent": 1.3, "largest_shear_thickness_coupling_k2_percent": 2.1, "largest_clamped_film_e31f_C_per_m2": 0.29, "largest_harvesting_figure_GPa": 1.1, "e_C_per_m2": {"e15": 0.11, "e24": 0.12, "e31": 0.13, "e32": 0.16, "e33": -0.3}, "d_pC_per_N": {"d15": 5.7, "d24": 6.3, "d31": 2.0, "d32": 3.1, "d33": -5.1}, "elastic_constants_GPa": {"C11": 89.1, "C12": 46.2, "C13": 37.2, "C22": 90.7, "C23": 40.5, "C33": 97.9, "C44": 19.0, "C55": 19.1, "C66": 19.4}}, "ground_state": {"method": "r²SCAN+rVV10", "program": "dft", "energy_above_hull_meV_per_atom": 27, "magnetic_order": "none"}, "notes_on_the_results": {"notes": ["The longitudinal e is largest in size along c, at −0.30 C/m². Of that, +0.58 comes from the electrons with the atoms held, and −0.88 from the atoms' shifts, to which the vibration at 279 cm⁻¹ (76% Mg and 24% Se, by kinetic energy) gives −0.47.", "A plate's most nearly longitudinal thickness vibration has a coupling k² of up to 1.3%, with the plate's normal along c. Along it, the static permittivity with the cell held is 8.2, and the stiffness against stretching is 98 GPa. A shear thickness vibration's k² is up to 2.1%, with the normal along (x, y, z) = (0.00, 0.53, 0.85). Its motion is along (x, y, z) = (0.00, 0.88, −0.47), with an e of 0.20 C/m² in size and a stiffness at zero field of 25.1 GPa. The static permittivity along that normal is 8.1.", "In a film that its substrate holds in the plane, the transverse coefficient e₃₁,f, which is the charge on its faces for a stretch in the plane, is up to 0.29 C/m² in size, with the film's normal along c. With that normal, e₃₁,f is +0.29 C/m² for a stretch along (x, y, z) = (0.00, 1.00, 0.00), against +0.24 for one across that. Of the +0.29, −0.53 comes from the electrons with the atoms held, and +0.82 from the atoms' shifts, to which the vibration at 279 cm⁻¹ (76% Mg and 24% Se, by kinetic energy) gives +0.43. The harvesting figure e₃₁,f²/ε is up to 1.1 GPa, with the normal along c, where the film's relative permittivity is 8.3.", "In size, the largest longitudinal d is 5.1 pC/N, along c. The largest voltage coefficient g of a plate with electrodes on its faces, which is d over the free crystal's permittivity, both along its normal, is 67.7 mV m/N, along c. The largest shear coefficient of any cut is 7.7 pC/N in size, with the field along (x, y, z) = (0.00, 0.51, 0.86), and the shear in a plane that contains the field. The hydrostatic coefficient, which is the polarisation that an equal pressure on all sides gives, is 0.1 pC/N in size. For a field along the polar axis, in whichever sense gives the larger result, the least of the three principal strain coefficients is −3.1 pC/N."]}, "run_times": {"this_property": ["r²SCAN+rVV10 finite-difference Γ-point phonons with their ground state (8 atoms, 90 k-points): 50 s on 16 vCPUs (AMD EPYC).", "r²SCAN DFPT permittivity and Born charges with their ground state (8 atoms, 90 k-points, further k-points of its own for the field's response): 33 s on 16 vCPUs (AMD EPYC).", "r²SCAN+rVV10 single point with Berry-phase polarisation, 7 runs (8 atoms, 96 k-points): 51 to 61 s each on 4 vCPUs (AMD EPYC), summing to 6.6 min.", "Together these used 49 vCPU-minutes."]}}